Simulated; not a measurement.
{"formula": "Pr3Si2O7Cl3", "space_group": "P2_1", "property": "large polarons", "method": {"name": "r²SCAN, by Fröhlich's model and Feynman's solution of it, from the band masses, the Born charges and the vibrations at Γ", "program": "our DFT code", "known_error": "In our tests on six simple semiconductors and halides, the electrons' coupling lay within 20% of the value that follows from measurements in five (listed by Devreese, arXiv:cond-mat/0004497) and was half of it in CuCl (whose measured phonon we took from memory), and holes, edges of d or f bands and compounds of Pb, Bi or Po weren't tested; none of those tests used our PAW files with 4f in the core."}, "notes": ["With 4f held in the core, the band edges are those of the other electrons, and the real crystal may have a 4f level between them.", "Masses are in electron masses, at the polar phonons' energy from each band edge, and α is the Fröhlich coupling. The model leaves out short-range forces, which can trap a carrier whatever its α.", "Here k is in the reciprocal vectors of the cell that is given.", "The remaining notes are on the crystal's structure and ground state.", "Pr is calculated as trivalent, with its 4f electrons held in the core, so their moment and levels are left out. Its PAW file is pslibrary's, regenerated with an added f projector that was set by agreement with VASP.", "Pr's filled 4f level can really lie above the anions' bands, and narrow the gap greatly.", "The gap in r²SCAN is usually too narrow, unless a real 4f level lies inside it."], "caution": "Some of these results are doubtful; see the notes after them.", "structure": {"cell": {"a": 5.329, "b": 12.132, "c": 7.968, "beta": 110.73}, "sites": [["Pr", "2a", 0.1115, 0, 0.0802], ["Pr", "2a", 0.1755, 0.4775, 0.4697], ["Pr", "2a", 0.3562, 0.7539, 0.7977], ["Si", "2a", 0.2208, 0.1629, 0.4351], ["Si", "2a", 0.4303, 0.0507, 0.8166], ["O", "2a", 0.0445, 0.5943, 0.6925], ["O", "2a", 0.129, 0.289, 0.4026], ["O", "2a", 0.2238, 0.9479, 0.8035], ["O", "2a", 0.2559, 0.1224, 0.638], ["O", "2a", 0.2834, 0.5132, 0.1929], ["O", "2a", 0.4429, 0.112, -0.002], ["O", "2a", 0.47, 0.1253, 0.3759], ["Cl", "2a", 0.0152, 0.755, 0.0048], ["Cl", "2a", 0.2871, 0.8781, 0.4425], ["Cl", "2a", 0.3754, 0.3817, 0.8332]], "relaxed_in": "r²SCAN", "starting_structure": "a measured one from the Crystallography Open Database"}, "values": {"electron_frohlich_coupling": 4.68, "electron_polaron_binding_meV": 223, "electron_polaron_mass_m_e": null, "hole_frohlich_coupling": 8.68, "hole_polaron_binding_meV": null, "hole_polaron_mass_m_e": null, "mean_longitudinal_polar_phonon_meV": 44}, "ground_state": {"method": "r²SCAN", "program": "our DFT code", "energy_above_hull_meV_per_atom": 1, "magnetic_order_without_4f_moments": "none"}, "notes_on_the_results": {"notes": ["ε∞ is 3.57 and ε₀ is 12.5, and 1/ε∞ − 1/ε₀, as a mean over directions, is 0.200. The longitudinal polar modes that screen most lie between 22 and 124 meV. One mean stands for them only roughly.", "Electrons, at the zone-boundary point k = (0.5, 0, 0): the conductivity mass is 1.5, and α uses ⟨√m⟩² = 1.6, over 2 bands. Summed over the polar modes, α is 4.68, and with a mean phonon of 45 meV the length √(ħ/2mω) is 7.3 Å. The polaron is bound by 223 meV, and its mass is 6.2. With the band's anisotropy, the coupling adds to the polaron's mass, to first order, as α = 5.54 would in a round band. The bands' mixing, which is left out, would make the polaron heavier. By direction and band, the masses run from about 0.47 to 18 or more, so one mass stands for them only roughly. The polaron's mass counts as no value, since at so strong a coupling it rises steeply with any error in α, and the carrier may trap itself. Another valley at a point near k = (0.05, 0, 0.42), 0.07 eV further from the gap, is left out.", "Holes, at a point near k = (0.15, 0, −0.19): the conductivity mass is 6.6, and α uses ⟨√m⟩² = 5.6. Summed over the polar modes, α is 8.68, and with a mean phonon of 44 meV the length √(ħ/2mω) is 3.9 Å. The polaron is bound by 484 meV, and its mass is 380. By direction and band, the masses run from about 3.9 to 14 or more, so one mass stands for them only roughly. The polaron's binding and mass count as no value, since so strongly coupled a carrier may well trap itself and hop, which a large polaron's model doesn't describe.", "Each band within 0.12 eV of an edge is calculated out to 0.4 Å⁻¹ from it, and interpolated smoothly between the calculated directions. The conductivity mass is from the carriers' mean squared speed in those bands, by Boltzmann's weights. Their kT is set to two fifths of the phonons' energy, so that a parabolic band's current would be carried at that energy.", "For the coupling and the range of masses, a band is taken as a parabola in each direction, which understates α and the polaron's mass where it flattens further out. Where it doesn't reach the phonons' energy, the parabola is fitted where it comes nearest to that, and is rough. In the coupling, a split-off band counts by its Boltzmann factor at 300 K, or is left out if it's over 0.04 eV away and flat in some direction. A polaron's mass is the conductivity mass times the factor that Feynman's whole solution gives for the ellipsoid that best fits its band."]}, "run_times": {"this_property": ["Our DFT code, r²SCAN DFPT Γ-point phonons, permittivity and Born charges with their ground state (30 atoms, 24 k-points, 96-point k-mesh for the field's response in a reduced basis): 38 min on 16 vCPUs (Intel Xeon).", "Our DFT code, r²SCAN single point with band energies, 4 runs (30 atoms, 24 k-points): from 27 s (bands at 29 k-points) to 1.7 min (bands at 197 k-points) on 16 vCPUs (Intel Xeon), summing to 4.2 min.", "Our DFT code, r²SCAN single point with band energies, 2 runs (30 atoms, 24 k-points): 52 s (bands at 1 k-point) and 62 s (bands at 5 k-points) on 4 vCPUs (Intel Xeon).", "Together these used 11 vCPU-hours."]}}